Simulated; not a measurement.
{"material": "Fd-3m ZnGa₂O₄(110) on Pm-3m NiAl(110)", "what": "A dielectric film's permittivity, and the inverse capacitance of its ideal interface, calculated in r²SCAN+rVV10", "check_against_measurements": "The interface capacitance from this method failed its check against measurements, so it is only an ideal, abrupt interface's and shouldn't be taken for a real device's. On six measured capacitors it did worse than guessing, being about 60 m²/F too low for two of amorphous Al₂O₃, for which sapphire stood in, and from 7 too low to 9 too high for the others. The permittivities were far better than guessing, but also missed the bars that were set beforehand: the static one through a few crystals with soft modes, and the electronic one narrowly.", "cell": {"method": "Both lattices are from r²SCAN+rVV10 in VASP, and the electrode is strained to fit the film. This is the pair's smallest fit, whose faces needn't be those that would grow. The learned potential PET-MAD, with D3's dispersion, relaxed 32 placings and chose the endings and how the two lie. r²SCAN+rVV10 in our DFT code then relaxed the stack to 0.01 eV/Å, within any symmetry that it nearly had, and with the electrode's last 3 Å held where that potential left it. The DFT runs have no spin. It wasn't searched for unstable modes, and nothing tests whether the two would react.", "film": {"bulk_lattice_lengths_A": [8.322, 8.322, 8.322], "atoms": 112, "thickness_between_outer_atoms_A": 23.7, "plane_at_the_interface_before_relaxing": "2 O and 1 Ga"}, "electrode": {"bulk_lattice_lengths_A": [2.857, 2.857, 2.857], "atoms": 40, "thickness_between_outer_atoms_A": 8.1, "plane_at_the_interface_before_relaxing": "4 Ni and 4 Al", "strain_in_the_plane": "+3.0% and +3.0%"}, "shortest_distance_across": "1.77 Å, from the electrode's Al to the film's O"}, "definitions": "The permittivity is along the film's normal. For a film of thickness t, 1/C per area is t/(ε ε₀) plus this one interface's inverse capacitance, and a capacitor's other interface adds its own. t counts from where the film would begin if all its atoms had the density of its middle, and each Å by which that plane is moved into the film adds 11.29/ε m²/F. A negative value only means that the film acts thinner than t. The added oxide thickness is the same quantity in Å of SiO₂. The electrode's imperfect screening is included. A small part of that, the Fermi level's rise within its bands, was worked out from its levels outside the program. Here t counts from 1.61 Å above the electrode's highest atom. Our DFT code's own output counts t from the input's dielectric_boundary, midway between the two sides, and lacks that small part, so it prints another value.", "with_relaxed_ions": {"method": "r²SCAN+rVV10, on 5×3 k-points with 0.15 eV of Gaussian smearing. A charged sheet over the film draws in 3×10¹² holes per cm², and the values come from a straight line through the potential's change in the film. The ions relax in its field, at 0 K, with the film free along its normal and in shear but clamped in its plane. Constant forces cancel those that the first relaxation left. Electrons were tried first, with frozen ions, and gave no value.", "program": "Our DFT code (PAW, 500 eV)", "known_error": "The permittivity was a median of 4% from measurements at room temperature, on 39 crystals, but four of the five measured above 30 came out 18 to 110% too high. The inverse capacitance failed its check, and in trials on about 40 stacks a thicker film, a tighter relaxation or an electrode's finer k-mesh moved it by up to 0.8 m²/F, but for one that then fell into another structure.", "warnings": ["Some of these results are doubtful; see the notes after them."], "errors_from_the_lines_bend_and_any_leak_alone": {"permittivity": 0.1, "inverse_capacitance_m2_per_F": 0.1}, "static_permittivity": 10.5, "inverse_interface_capacitance_m2_per_F": 0.1, "added_oxide_thickness_A": 0.0, "notes_on_the_results": {"warnings": ["The gate stack's results may be inaccurate because the permittivity varies by 1.1% near the middle of the film. Use a thicker film of one material."]}}, "with_frozen_ions": {"method": "r²SCAN+rVV10, on 5×3 k-points with 0.15 eV of Gaussian smearing. A charged sheet over the film draws in 3×10¹² holes per cm², and the values come from a straight line through the potential's change in the film. The ions are frozen. Electrons were tried first, with frozen ions, and gave no value.", "program": "Our DFT code (PAW, 500 eV)", "known_error": "The permittivity was 5% too high on average, against 36 measured crystals. This inverse capacitance wasn't compared with measurements. A k-mesh twice as fine moved it by up to 0.3 m²/F on ten electrodes. VASP repeated it within 0.5 on five of the six stacks that had a value in both codes.", "errors_from_the_lines_bend_and_any_leak_alone": {"permittivity": 0.02, "inverse_capacitance_m2_per_F": 0.2}, "electronic_permittivity": 3.88, "inverse_interface_capacitance_m2_per_F": 0.6, "added_oxide_thickness_A": 0.2}, "bulk_crystal": {"method": "The dielectric response of the film's bulk crystal in r²SCAN+rVV10, along the film's normal, at 0 K and in a fixed cell", "program": "our DFT code", "known_error": "Against measurements, the electronic value was 5% too high on average (41 crystals). The static one was a median of 5% off (43), but up to 60% too high where a mode is soft, and over three times too high in rutile.", "pressure_at_this_lattice_GPa": -1.0, "static_permittivity": 10.5, "electronic_permittivity": 3.87}, "structure": {"about": "As relaxed above. The first 112 atoms are the film's.", "cell_in_the_plane_A": [[5.885, 0.0], [0.0, 8.322]], "symbols": "O Ga O Zn Zn Ga Ga O O O O O O Ga Ga O O Zn Zn Ga Ga O O O O O O Ga Ga O O Zn Zn Ga Ga O O O O O O Ga Ga O O Zn Zn Ga Ga O O O O O O Ga Ga O O Zn Zn Ga Ga O O O O O O Ga Ga O O Zn Zn Ga Ga O O O O O O Ga Ga O O Zn Zn Ga Ga O O O O O O Ga Ga O O Zn Zn Ga Ga O O O O O Ga O Ni Al Ni Al Ni Al Ni Al Ni Al Ni Al Ni Al Ni Al Ni Al Ni Al Ni Al Ni Al Ni Al Ni Al Ni Al Ni Al Ni Al Ni Al Ni Al Ni Al", "positions_A": "0.00 0.72 39.44; 0.00 7.36 39.01; 0.00 5.47 39.07; 0.00 2.03 38.04; 2.94 8.11 37.43; 4.55 5.09 37.66; 1.34 5.09 37.66; 1.39 7.11 37.68; 1.51 3.26 37.73; 4.50 7.11 37.68; 4.37 3.26 37.73; 0.00 5.34 36.29; 2.94 5.14 36.56; 2.94 3.08 36.49; 5.88 7.30 36.19; 5.88 0.93 36.17; 2.94 1.15 36.16; 2.94 6.22 34.85; 5.88 4.10 34.76; 1.45 1.09 34.82; 4.43 1.09 34.82; 4.26 3.04 34.85; 4.52 7.40 34.79; 1.63 3.04 34.85; 1.36 7.40 34.79; 2.94 1.16 33.50; 0.00 0.97 33.48; 0.00 7.31 33.33; 2.94 3.15 33.40; 2.94 5.12 33.24; 0.00 5.32 33.21; 0.00 2.11 31.88; 2.94 0.02 31.90; 4.41 5.22 31.89; 1.47 5.22 31.89; 1.34 7.20 31.88; 1.61 3.24 31.90; 4.55 7.20 31.88; 4.28 3.24 31.90; 0.00 5.31 30.55; 2.94 5.12 30.56; 2.94 3.13 30.44; 0.00 7.29 30.41; 0.00 0.96 30.29; 2.94 1.15 30.29; 2.94 6.26 28.96; 0.00 4.17 28.95; 1.47 1.06 28.96; 4.41 1.06 28.96; 4.28 3.04 28.96; 4.55 7.40 28.95; 1.61 3.04 28.96; 1.34 7.40 28.95; 2.94 1.16 27.63; 0.00 0.96 27.62; 0.00 7.30 27.48; 2.94 3.14 27.50; 2.94 5.12 27.36; 0.00 5.32 27.35; 0.00 2.10 26.02; 2.94 0.01 26.03; 4.41 5.22 26.02; 1.47 5.22 26.02; 1.33 7.20 26.02; 1.61 3.24 26.03; 4.55 7.20 26.02; 4.28 3.24 26.03; 0.00 5.31 24.69; 2.94 5.12 24.69; 2.94 3.14 24.56; 0.00 7.30 24.55; 0.00 0.96 24.42; 2.94 1.15 24.43; 2.94 6.27 23.10; 0.00 4.18 23.09; 1.47 1.06 23.09; 4.41 1.06 23.09; 4.28 3.04 23.10; 4.55 7.40 23.08; 1.60 3.04 23.10; 1.33 7.40 23.08; 2.94 1.16 21.77; 0.00 0.97 21.75; 0.00 7.31 21.60; 2.94 3.14 21.64; 2.94 5.13 21.50; 0.00 5.31 21.48; 0.00 2.10 20.16; 2.94 8.28 20.20; 4.41 5.23 20.16; 1.47 5.23 20.16; 1.32 7.20 20.15; 1.60 3.25 20.17; 4.57 7.20 20.15; 4.29 3.25 20.17; 0.00 5.27 18.78; 2.94 5.12 18.84; 2.94 3.16 18.73; 0.00 7.24 18.56; 0.00 1.08 18.46; 2.94 1.20 18.67; 2.94 6.39 17.29; 5.88 4.00 17.33; 1.56 0.98 17.33; 4.32 0.98 17.33; 4.26 2.99 17.20; 4.51 7.47 17.31; 1.62 2.99 17.20; 1.37 7.47 17.31; 2.94 1.02 15.96; 2.94 3.34 15.79; 2.94 5.23 15.80; 4.41 3.27 6.12; 5.88 1.19 6.00; 4.41 1.19 8.05; 5.88 3.27 8.00; 4.41 3.27 9.98; 5.88 1.19 10.01; 4.38 1.19 11.99; 5.88 3.27 11.95; 4.41 3.23 13.82; 5.88 1.23 13.96; 4.41 7.43 6.12; 5.88 5.35 6.00; 4.41 5.35 8.05; 5.88 7.43 8.00; 4.39 7.43 10.00; 5.88 5.35 10.01; 4.39 5.35 12.00; 5.88 7.43 11.91; 4.56 7.44 13.81; 5.88 5.30 13.97; 1.47 3.27 6.12; 2.94 1.19 6.00; 1.47 1.19 8.05; 2.94 3.27 8.00; 1.47 3.27 9.98; 2.94 1.19 10.00; 1.50 1.19 11.99; 2.94 3.27 11.96; 1.47 3.23 13.82; 2.94 1.10 14.14; 1.47 7.43 6.12; 2.94 5.35 6.00; 1.47 5.35 8.05; 2.94 7.43 8.00; 1.50 7.43 10.00; 2.94 5.35 10.01; 1.49 5.35 12.00; 2.94 7.44 12.04; 1.32 7.44 13.81; 2.94 5.47 14.05"}, "run_times": ["structure search with the learned potential PET-MAD and D3 (152 atoms): 412 s on 16 vCPUs (AMD EPYC).", "r²SCAN+rVV10 relaxation of the stack in our DFT code (152 atoms): 375 s on 16 vCPUs (AMD EPYC).", "r²SCAN+rVV10 gating of the stack with frozen ions in our DFT code, 2 runs (152 atoms): 672 to 716 s each on 16 vCPUs (AMD EPYC).", "r²SCAN+rVV10 gating of the stack with relaxed ions in our DFT code (152 atoms): 1,619 s on 32 vCPUs (AMD EPYC).", "r²SCAN+rVV10 dielectric response of the bulk crystal in our DFT code (14 atoms): 44 s on 16 vCPUs (AMD EPYC)."]}